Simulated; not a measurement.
{"formula": "PtGeS", "space_group": "Pca2_1", "property": "spontaneous polarisation and its reversal", "method": {"name": "r²SCAN, with a search for a non-polar structure from which the Berry phase could be followed, at 0 K", "program": "The DFT code, with our own scripts for that search"}, "notes": ["The reference was relaxed with its symmetry held, and is given with its own axes, origin and order of sites.", "The values leave out spin–orbit coupling."], "caution": "Some of these results are doubtful; see the notes after them.", "structure": {"cell": {"a": 5.896, "b": 5.935, "c": 5.869}, "sites": [["Pt", "4a", 0.0031, 0.2497, 0], ["Ge", "4a", 0.1132, 0.1318, 0.3864], ["S", "4a", 0.1136, 0.637, 0.1109]], "relaxed_in": "r²SCAN", "starting_structure": "a calculated one from the Materials Project"}, "values": {"spontaneous_polarisation_μC_per_cm2": null, "switching_barrier_upper_bound_meV_per_atom": null, "polar_well_depth_upper_bound_meV_per_atom": null, "ideal_switching_field_upper_bound_MV_per_cm": null, "reference_energy_above_the_crystal_meV_per_atom": 319, "reference_structure": {"space_group": "Pbcm", "cell": {"a": 6.016, "b": 6.031, "c": 6.688}, "sites": [["Pt", "4d", 0.2487, 0.0398, 0.25], ["Ge", "4d", 0.3826, 0.4065, 0.25], ["S", "4d", 0.1212, 0.666, 0.25]]}}, "ground_state": {"method": "r²SCAN", "program": "dft", "energy_above_hull_meV_per_atom": 0, "magnetic_order": "none"}, "notes_on_the_results": {"notes": ["No polarisation or barrier is given. The reference is a non-polar structure halfway to the reversed crystal, but it has no gap, or one under 0.15 eV, in r²SCAN (whose gaps are usually too narrow). Routes that move the atoms far, as a large turn of a group does, or that shear the cell much, as sliding layers do, aren't tried.", "The reference lies so high that it says little of how firmly the crystal is polar, and no depth is given for the polar well.", "The remaining notes are on the crystal's structure and ground state.", "At its size, the gap in r²SCAN is typically 20 to 40% too narrow, by our tests, and can be under half the real one."], "on_the_method": {"known_error": "In our tests on eight crystals a second program repeated the reference's energy within about 4 meV per atom, but those references all had sound paths to their crystals, and lay less than 200 meV per atom above them."}}, "run_times": {"this_property": ["r²SCAN relaxation (12 atoms, 54 k-points, 18 steps): 3.2 min on 4 vCPUs (Intel Xeon).", "r²SCAN relaxation, 2 runs (12 atoms): 13 s (150 k-points, 4 steps) and 28 s (96 k-points, 10 steps) on 16 vCPUs (AMD EPYC).", "r²SCAN single point with band energies (12 atoms, 96 k-points, bands at 128 k-points): 7 s on 16 vCPUs (AMD EPYC).", "r²SCAN single point with band energies, 2 runs (12 atoms, 96 k-points): 15 s (bands at 34 k-points) and 18 s (bands at 53 k-points) on 4 vCPUs (Intel Xeon).", "Together these used 28 vCPU-minutes."]}}